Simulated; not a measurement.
{"formula": "MnSnO3", "space_group": "R3c", "property": "phonon spectrum", "method": {"name": "harmonic phonons by finite displacements in r²SCAN+U", "program": "The DFT code for the forces and phonopy 4.13 for the interpolation, with our own scripts for the force constants and sums", "known_error": "In our tests of r²SCAN on magnetic insulators, mostly with a U, the highest optical frequency at Γ, without any longitudinal shift, was typically 1% from the measured one and at worst 35% (17 crystals), and the entropy, which lacks the spins' part, up to 22% too low (4)."}, "notes": ["The force constants are from frozen waves at 4 distinct wavevectors, on a superlattice that is at least 10 Å across.", "The LO–TO splitting is from Born charges and ε∞ found by perturbation theory with PBEsol+U, on the crystal as relaxed in PBEsol+U, with a U of 3.9 eV on Mn, so the longitudinal modes and the highest frequency are less sure than the rest.", "The sums over the modes are given whether or not the crystal survives to each temperature, and leave out anharmonicity, thermal expansion and the spins' part.", "An instability between the calculated wavevectors could be missed, as could a weak one to a uniform strain.", "The Debye temperature is that of a Debye spectrum with the same mean frequency, and can lie far from the usual one, which rests on the sound waves.", "The dispersion's lines are in the reciprocal axes of the conventional cell, and run from Γ up to the wave that doubles the primitive cell. A point with * is interpolated, which is least sure for the lowest branches, and can make a real mode imaginary. At ζ = 0 the longitudinal modes have their shift for that direction.", "Wavevectors q are in the reciprocal axes of the conventional cell.", "The values leave out spin–orbit coupling.", "The remaining notes are on the crystal's structure and ground state.", "In our tests on oxides of divalent Mn or Ni, the gap in r²SCAN with a U was mostly too narrow, by up to 1.8 eV.", "r²SCAN+U can choose the wrong magnetic order, or give one to a crystal that really has none."], "caution": "The crystal's structure or ground state is in some doubt; see the notes after the results.", "values": {"has_imaginary_modes": false, "highest_frequency_cm-1": 695, "optical_frequencies_at_gamma_cm-1": [142, 169, 181, 181, 204, 204, 230, 230, 242, 242, 248, 273, 287, 287, 380, 385, 385, 408, 457, 457, 489, 503, 503, 584, 627, 627, 694], "frequencies_at_zone_boundary_cm-1": {"q = (0, 1/2, 1)": [97, 113, 129, 130, 142, 161, 162, 184, 203, 213, 235, 248, 254, 282, 298, 299, 314, 358, 395, 413, 442, 442, 472, 493, 535, 593, 598, 614, 661, 679], "q = (1/2, 0, 1/2)": [106, 106, 117, 117, 147, 147, 205, 205, 213, 213, 232, 232, 257, 257, 286, 286, 340, 340, 393, 393, 440, 440, 496, 496, 551, 551, 586, 586, 692, 692], "q = (0, 0, 3/2)": [117, 117, 117, 117, 133, 133, 208, 208, 232, 232, 232, 232, 272, 272, 272, 272, 367, 367, 419, 419, 419, 419, 473, 473, 577, 577, 577, 577, 689, 689]}, "dispersion_cm-1": {"(ζ, 0, 0)": {"ζ = 0": [0, 0, 0, 142, 169, 181, 184, 204, 204, 230, 240, 242, 248, 251, 273, 287, 288, 380, 385, 408, 447, 457, 482, 489, 503, 546, 584, 627, 679, 694], "ζ = 3/4*": [94, 96, 127, 136, 140, 160, 181, 194, 218, 218, 224, 250, 264, 273, 285, 295, 327, 358, 396, 413, 440, 441, 480, 484, 542, 565, 585, 607, 680, 689], "ζ = 3/2": [97, 113, 129, 130, 142, 161, 162, 184, 203, 213, 235, 248, 254, 282, 298, 299, 314, 358, 395, 413, 442, 442, 472, 493, 535, 593, 598, 614, 661, 679]}, "(ζ, ζ, 0)": {"ζ = 0": [0, 0, 0, 142, 169, 181, 184, 204, 204, 230, 240, 242, 248, 251, 273, 287, 288, 380, 385, 408, 447, 457, 482, 489, 503, 546, 584, 627, 679, 694], "ζ = 1/3*": [106, 111, 119, 129, 140, 153, 164, 183, 216, 228, 232, 244, 261, 266, 288, 307, 327, 339, 394, 398, 436, 441, 491, 493, 549, 574, 580, 606, 682, 684], "ζ = 1/2": [97, 113, 129, 130, 142, 161, 162, 184, 203, 213, 235, 248, 254, 282, 298, 299, 314, 358, 395, 413, 442, 442, 472, 493, 535, 593, 598, 614, 661, 679]}, "(0, 0, ζ)": {"ζ = 0": [0, 0, 0, 142, 180, 181, 181, 204, 204, 230, 230, 242, 242, 273, 287, 287, 369, 380, 385, 385, 426, 457, 457, 489, 503, 503, 627, 627, 671, 694], "ζ = 3/4*": [67, 67, 105, 136, 156, 156, 173, 216, 216, 234, 234, 254, 255, 255, 284, 284, 363, 377, 394, 394, 446, 446, 446, 486, 527, 527, 614, 614, 678, 695], "ζ = 3/2": [117, 117, 117, 117, 133, 133, 208, 208, 232, 232, 232, 232, 272, 272, 272, 272, 367, 367, 419, 419, 419, 419, 473, 473, 577, 577, 577, 577, 689, 689]}}, "density_of_states": {"bin_width_cm-1": 40, "percent_of_modes": [0, 1, 7, 11, 8, 11, 9, 9, 4, 5, 5, 7, 5, 4, 5, 3, 2, 5]}, "mean_frequency_cm-1": 338, "mean_frequency_by_element_cm-1": {"Mn": 195, "Sn": 210, "O": 428}, "debye_temperature_of_the_mean_frequency_K": 648, "widest_gap_cm-1": 34, "branch_groups": [{"branches": 28, "range_cm-1": [0, 627], "kinetic_energy_percent": {"O": 57, "Mn": 21, "Sn": 21}}, {"branches": 2, "range_cm-1": [661, 695], "kinetic_energy_percent": {"O": 96}}], "zero_point_energy_meV_per_atom": 62.8, "vibrational_free_energy_meV_per_atom": {"50 K": 63, "100 K": 61, "200 K": 53, "298 K": 36, "600 K": -51, "1000 K": -223}, "vibrational_entropy_J_per_K_mol_atoms": {"50 K": 0.9, "100 K": 4.4, "200 K": 12.6, "298 K": 19.7, "600 K": 34.9, "1000 K": 47.1}, "isochoric_heat_capacity_J_per_K_mol_atoms": {"50 K": 2.5, "100 K": 8.0, "200 K": 15.7, "298 K": 19.6, "600 K": 23.3, "1000 K": 24.3}, "isochoric_specific_heat_at_298_K_J_per_g_K": 0.442, "mean_on_site_force_constant_N_per_m": {"Mn": 146, "Sn": 398, "O": 196}, "rms_displacement_along_one_axis_at_298_K_Å": {"Mn": 0.077, "Sn": 0.056, "O": 0.077}, "rms_displacement_along_one_axis_at_0_K_Å": {"Mn": 0.043, "Sn": 0.03, "O": 0.055}, "rms_displacement_by_axis_at_298_K_Å": {"Mn": {"c": 0.086, "perpendicular to c": 0.072}, "Sn": {"c": 0.058, "perpendicular to c": 0.055}, "O": {"c": 0.083, "perpendicular to c": 0.073}}}, "structure": {"cell": {"a": 5.393, "c": 14.071}, "sites": [["Mn", "6a", 0, 0, 0], ["Sn", "6a", 0, 0, 0.2186], ["O", "18b", 0.0497, 0.3544, 0.2885]], "relaxed_in": "r²SCAN+U (U = 1.7 eV on Mn)", "starting_structure": "a calculated one from the Materials Cloud three-dimensional crystals database, as copied in the data set Massive Atomic Diversity"}, "ground_state": {"method": "r²SCAN+U", "program": "dft", "energy_above_hull_meV_per_atom": 14, "magnetic_order": "antiferromagnetic"}, "notes_on_the_results": {"notes": ["The optical frequencies at Γ are without the shift of the longitudinal modes, which takes none above the highest.", "The zone's boundary is listed only where a wave doubles the cell. The softest mode there has 51% of its kinetic energy on Sn, 33% on Mn and 16% on O.", "The forces are those of its calculated antiferromagnetic order at 0 K.", "The remaining notes are on the crystal's structure and ground state.", "Another structure of this formula, a measured one (COD 1004021) in space group R-3, lies 12 meV per atom below the crystal."]}, "run_times": {"this_property": ["r²SCAN+U single point (10 atoms, 6×6×6 k-mesh, spin-polarised): 39 s on 4 vCPUs (AMD EPYC).", "r²SCAN+U single point, 45 runs (spin-polarised): from 16 s (10 atoms, 6×6×6 k-mesh) to 37 s (20 atoms, 108 k-points) on 16 vCPUs (AMD EPYC), summing to 21 min.", "PBEsol+U single point, 3 runs (10 atoms, spin-polarised): from 12 s (108 k-points) to 27 s (400 k-points) on 4 vCPUs (AMD EPYC), summing to 61 s.", "PBEsol+U relaxation (10 atoms, 162 k-points, spin-polarised, 5 steps): 15 s on 16 vCPUs (AMD EPYC).", "PBEsol+U single point with band energies (10 atoms, 7×7×7 k-mesh, bands at 175 k-points, spin-polarised): 15 s on 16 vCPUs (AMD EPYC).", "PBEsol+U single point with band energies, 2 runs (10 atoms, 7×7×7 k-mesh, spin-polarised): 21 s (bands at 10 k-points) and 22 s (bands at 7 k-points) on 4 vCPUs (AMD EPYC).", "PBEsol+U DFPT permittivity and Born charges with their ground state (10 atoms, 6×6×6 k-mesh, 6×6×6 k-mesh for the field's response in a reduced basis, 800-point k-mesh for the sum of the electric susceptibility, spin-polarised): 2.8 min on 16 vCPUs (AMD EPYC).", "phonopy, phonon spectrum and thermal properties from given force constants (10 atoms): 3 s on 4 vCPUs (AMD EPYC).", "phonopy, phonon density of states from given force constants (10 atoms): 3 s on 4 vCPUs (AMD EPYC).", "phonopy, phonon dispersion from given force constants (10 atoms): 3 s on 4 vCPUs (AMD EPYC).", "Together these used 6.6 vCPU-hours."]}}